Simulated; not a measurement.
{"formula": "Rh2ZrSn", "space_group": "I4/mmm", "property": "relaxed structure and formation energy", "method": {"name": "r²SCAN", "program": "dft", "known_error": "On alloys and other crystals with few anions or none in our tests, it missed measured formation enthalpies by 0.05 eV per atom and volumes by 1.5% on average. Its competing phases and elements may have used one too. Put on one zero, their energies agreed within 0.13 meV per atom in nine of ten, but about one magnetic run in fifty ended in another state."}, "notes": ["A learned potential took the relaxation's first steps, and DFT finished it. No distortion of lower symmetry was looked for, except any that an order of spins or orbitals brings, so the crystal may be unstable against one.", "The values with spin–orbit coupling rest on a further run, with no atom moved. All the others leave it out.", "The hull is built from a list of measured and predicted phases of these elements, in the same method. Most of those were relaxed by a learned potential and then loosely by DFT, which in a few left the potential's cell as it was.", "In our tests the cohesive energies of 22 transition metals missed by 0.4 eV per atom on average, and a compound carries its elements' errors in proportion.", "The states at the Fermi level are averaged over about 0.1 eV.", "r²SCAN puts grey tin, the reference for Sn, about 0.1 eV per atom too far below white tin, the metal (against the real difference in Mehl et al., arXiv:2010.07168). So a metal's formation energy can be about 0.1 eV too high for each Sn atom, as our fit to measured intermetallics also finds, with a wide scatter. That changes its energy above the hull only where elemental Sn is a competing phase."], "values": {"formation_energy_eV_per_atom": -0.837, "energy_above_hull_meV_per_atom": 4, "cohesive_energy_eV_per_atom": 5.79, "band_gap_eV": 0.0, "states_at_fermi_level_per_eV_per_atom": 0.33, "unenhanced_sommerfeld_coefficient_mJ_per_K2_per_mol_of_atoms": 0.79, "density_g_per_cm3": 10.2, "volume_Å3_per_atom": 16.93, "magnetic_order": "none", "formation_energy_with_spin_orbit_eV_per_atom": -0.834, "band_gap_with_spin_orbit_eV": 0.0, "states_at_fermi_level_with_spin_orbit_per_eV_per_atom": 0.32, "dimensions_of_bonding": 3, "is_polar": false, "nearest_neighbours_Å": {"Rh–Sn": 2.83, "Rh–Zr": 2.83}, "neighbours": {"Rh": "4 Zr at 2.83 Å, 4 Sn at 2.83 Å and 4 Rh at 3.02 Å [cuboctahedron]", "Zr": "8 Rh at 2.83 Å and 4 Sn at 3.02 Å [cuboctahedron]", "Sn": "8 Rh at 2.83 Å and 4 Zr at 3.02 Å [cuboctahedron]"}, "lowest_mixture_of_other_formulas": [{"formula": "Zr2Rh3Sn2", "space_group": "R3m", "share_of_atoms": 0.583, "formation_energy_eV_per_atom": -0.867, "structure_is_by_analogy": true}, {"formula": "Zr2Rh5Sn", "space_group": "Pbam", "share_of_atoms": 0.333, "formation_energy_eV_per_atom": -0.885, "structure_is_from": "Alexandria"}, {"formula": "RhSn", "space_group": "Pnma", "share_of_atoms": 0.083, "formation_energy_eV_per_atom": -0.488, "structure_is_by_analogy": true}], "energy_above_that_mixture_meV_per_atom": 4}, "structure": {"cell": {"a": 4.268, "c": 7.435}, "sites": [["Rh", "4d", 0, 0.5, 0.25], ["Zr", "2a", 0, 0, 0], ["Sn", "2b", 0, 0, 0.5]], "relaxed_in": "r²SCAN", "before_relaxation": {"source": "a calculated one from the Open Quantum Materials Database", "space_group": "I4/mmm", "cell": {"a": 4.299, "c": 7.481}, "sites": [["Rh", "4d", 0, 0.5, 0.25], ["Zr", "2a", 0, 0, 0], ["Sn", "2b", 0, 0, 0.5]]}}, "notes_on_the_results": {"notes": ["The formation energy is relative to fcc Rh, ω-Zr (lower in r²SCAN than its usual form) and grey Sn.", "The RhSn in the mixture lies 27 meV per atom below a measured form, which is in space group P2_13 (COD 1538742).", "Another structure of this formula, one from the Materials Project in space group Fm-3m, lies 42 meV per atom above the crystal.", "The relaxed crystal is itself among the listed phases, one from OQMD.", "No lower state came from starting with parallel spins."]}, "run_times": {"relaxation_and_ground_state": ["The learned potential PET-MAD, first guess at the structure, which DFT may not use (4 atoms): 14 s on 4 vCPUs (Intel Xeon).", "r²SCAN single point, 4 runs (4 atoms): from 7 s (128 k-points, spin-polarised) to 10 s (8×8×8 k-mesh, spin-polarised, light settings) on 4 vCPUs (AMD EPYC), summing to 31 s.", "r²SCAN relaxation (4 atoms, 600 k-points, 6 steps): 14 s on 4 vCPUs (AMD EPYC).", "r²SCAN relaxation (4 atoms, 3,456 k-points, 5 steps): 11 s on 16 vCPUs (AMD EPYC).", "r²SCAN single point with band energies (4 atoms, 9×9×9 k-mesh, bands at 307 k-points): 10 s on 4 vCPUs (AMD EPYC).", "r²SCAN single point with density of states (4 atoms, 2,025 k-points): 14 s on 4 vCPUs (AMD EPYC).", "r²SCAN+SOC single point with density of states (4 atoms, 2,025 k-points): 10 s on 16 vCPUs (AMD EPYC).", "Together these used 11 vCPU-minutes."]}}